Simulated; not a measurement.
{"title": "Dissociative adsorption, on bare Si(100), with buckled dimers (p(2×2)): SiH₂I₂ dissociates at its bond to I", "sort": "dissociative adsorption", "process": "Steps of this sort occur in chemical vapour and atomic layer deposition. These molecules and this surface are one of many combinations that were calculated for comparison, and need not be a working process.", "equation": "SiH₂I₂ → SiH₂I* + I*", "notation": "A star marks what is bound to the surface.", "surface": "bare Si(100), with buckled dimers (p(2×2))", "molecules": ["SiH₂I₂, diiodosilane"], "series": [{"series": "on several surfaces: SiH₂I₂ dissociates at its bond to I", "what_changes": "the surface", "here": "bare Si(100), with buckled dimers (p(2×2))"}, {"series": "on bare Si(100), with buckled dimers (p(2×2)): SiH₂L₂ dissociates at its bond to L", "what_changes": "the ligand L", "here": "I"}], "method": {"slab": "The slab was cut from the bulk crystal, with 7 atomic layers and an H-capped back. The lowest 2 layers and their H are held. The cell has r²SCAN+rVV10's own lattice constants. The p(2×2) buckling stands in for the real face's closely related c(4×2). For this record DFT relaxed all but the 32 held atoms of the slab's 72 (Si₅₆H₁₆), in a periodic cell of 10.87 by 10.87 Å at 90° (1.18 nm²) that is 27.5 Å high. Any DFT that went into making the slab beforehand, as for its lattice constants, was done in our DFT code, another plane-wave PAW code.", "dft": "Plane-wave PAW DFT in VASP 6.6.1, with a cutoff of 500 eV, a 2×2 mesh of k-points shifted from Γ by 0.5 and 0.5 of a step, Gaussian smearing of 0.01 eV and a dipole correction. Each gas is one molecule in a box, at the same cutoff. The PAW datasets are VASP's H_GW, I and Si, whose projectors are applied in real space on slabs. Structures were converged on r²SCAN+rVV10's own forces, to 0.03 eV/Å unless a doubt says otherwise, by our optimiser, in which a learned potential only chooses the next point. Each energy is then a single point from a fresh start, with its total moment held at a whole number. Where a closed shell on a slab had orbitals that polarise easily, or a narrow gap, a start with opposed moments was tried too, and a triplet if that won, if the gap was narrow or, in r²SCAN+rVV10, if one atom had filled and empty levels close together. A molecule with a small gap was tried at other total moments. Other methods began from r²SCAN+rVV10's moments, and on a slab kept an open shell's total. The lowest state is given, and that search can miss a lower one. The values in HSE06-D3(BJ), rev-vdW-DF2 and RPBE are such single points on r²SCAN+rVV10's structures, and not those methods' own minima or saddles. RPBE has no dispersion term, so can put a state that dispersion binds, as it does a large adsorbed molecule, far too high. Short launches in RPBE start each run, seed its spins, and print the charges of r²SCAN+rVV10's orbitals, which they then hold still. Their energies and forces, of which VASP can warn, aren't used.", "search": "Paths were searched with the potential PET-MAD (PET-MAD-S 1.6, learned from r²SCAN without spin), with D3(BJ) added. From 8 choices of reacting atoms it relaxed 224 poses with the bonds half made, tried to climb from 34 of them to saddles, and drove the bonds from 20 other starts, and found 8 paths, repeats included. The choices were of these sorts: with the molecule's Si brought to a Si atom bonded to three Si, and its I to a Si atom bonded to three Si, across the bond between those; with the molecule's Si brought to a Si atom bonded to three Si, and its I to a Si atom bonded to three Si. A second learned potential made 179 further searches for saddles and relaxed 200 poses of the adsorbed gas. One of the lowest paths was then tried in DFT. A lower path, or another reaction altogether, may exist. Any barrier between the gas and the path's start wasn't searched for in DFT.", "zero_point_terms": "They are harmonic, from the vibrations of 11 atoms at and around the reacting bonds, with all the others held. Each is for r²SCAN+rVV10's own states, and needn't suit a method whose value is between others. DFT's are from central differences of 0.03 Å, which soften the turning of an X–H, so that a free H₂'s or HF's reads up to about 200i cm⁻¹. "}, "known_errors": ["This sort of step missed our check against measurements. Against 2 measured activation energies of water's and methanol's sticking on Si(001), with zero-point terms added, r²SCAN+rVV10 was off by 0.45 eV on average (123% of their mean size), and too low in each. On the same structures the error was 0.27 eV (74%) in HSE06-D3(BJ), 0.33 eV (92%) in rev-vdW-DF2, 0.15 eV (40%) in RPBE. An apparent activation energy of sticking is only a rough measure of the saddle's energy from the gas. No precursor was checked. These checks, and any counts of repeated searches, are from calculations in our DFT code, another code. On our DFT code's structures for 81 cases, VASP's barriers and energies differed from that code's by a mean 0.016 eV in r²SCAN+rVV10 (1.4% of their mean size), by 0.009 eV or less in HSE06-D3(BJ) and RPBE (under 1%), and by 0.031 eV in rev-vdW-DF2 (3%). In the 38 quickest of 64 cases that were repeated whole, r²SCAN+rVV10's values differed by a median 0.013 eV (1%). But three of those searches ended with another path or site, and had values up to fourfold, or 1.5 eV, apart.", "In 97 random steps of this kind, searched with one potential, a second search with twice the tries found a path more than 0.1 eV lower, or one with no barrier, in 16, where barriers averaged 0.9 eV. Three slower ones hadn't ended, and neither search can find a mechanism that wasn't among its routes.", "In our DFT code, a finer k-mesh moved barriers and reaction energies by under 0.01 eV on average (under 1%), and by 0.17 eV at most.", "Energies are electronic ones, extrapolated to no smearing, with no zero-point, thermal or entropy terms and no spin–orbit coupling. They hold for this slab and coverage, and the slab's size wasn't varied for this case."], "reacting_bonds": {"site_and_mechanism": "with the molecule's Si brought to a Si atom bonded to three Si, and its I to a Si atom bonded to three Si, across the bond between those", "bonds_to_form": ["Si73–Si50", "I77–Si53"], "bonds_to_break": ["Si73–I77"], "bonds_free_to_break_or_stay": ["Si50–Si53"]}, "outcome": "No barrier was found along this path. DFT followed it downhill to the reacted state. It starts 0.36 eV below the reactants apart, with the gas's nearest atom 3.4 Å from one of the surface's. That took a rough scan of the bonds' lengths out of a shallow minimum, which rose by no more than 0.01 eV. The gas can also stay whole, as the adsorbed complex, and the barrier from that is unknown.", "values": [{"quantity": "barrier from the path's start to its end", "definition": "No saddle was found, in r²SCAN+rVV10. The other methods didn't test that.", "eV": {"r²SCAN+rVV10": 0.0}}, {"quantity": "adsorption energy", "definition": "The energy of the adsorbed complex less that of the reactants apart. It's negative where the gas binds, before it reacts. Only places near the reacting sites were searched.", "eV": {"r²SCAN+rVV10": -0.83, "HSE06-D3(BJ)": -1.12, "rev-vdW-DF2": -0.88, "RPBE": 0.02}, "agreement": "The slab's 3 methods with dispersion agree on the sign, and span 0.29 eV, or 35% of r²SCAN+rVV10's value.", "zero_point_term_to_add_eV": {"r²SCAN+rVV10": 0.01}}, {"quantity": "reaction energy", "definition": "The energy of the path's end less that of the reactants apart. It's negative where the step releases energy. The product is the minimum in which this path ends, and may not be the lowest.", "eV": {"r²SCAN+rVV10": -3.03, "HSE06-D3(BJ)": -3.34, "rev-vdW-DF2": -2.93, "RPBE": -1.89}, "agreement": "The slab's 3 methods with dispersion agree on the sign, and span 0.41 eV, or 14% of r²SCAN+rVV10's value. RPBE, without dispersion, has the same sign as r²SCAN+rVV10.", "zero_point_term_to_add_eV": {"r²SCAN+rVV10": 0.02}}], "notes": ["A separate search over sites and conformers found no product of this equation alone that lies more than 0.05 eV below this path's.", "HSE06-D3(BJ)'s exact exchange is on VASP's coarser grid (PRECFOCK = Fast). "], "states": {"about": "All of these are r²SCAN+rVV10's, unless a key names another method. An atom's number is its place in the cell, and a bonded neighbour is any atom within about 1.3 times the sum of the covalent radii, which at a saddle can be a mere contact. Energies count from the surface before the step, with any arriving gas far away. Stiff vibrations are the harmonic ones above 1300 cm⁻¹, of the atoms around the reacting bonds alone. A slab's gap and edges are those of the whole thin slab at its k-points, surface states and underside included, so they aren't the material's own. Those points omit Γ, so they can overstate even the slab's gap, and serve only to compare states. Where a molecule has no bound empty level, its LUMO is a state of its box. The dipole is the whole cell's, and is positive where its positive end is on top. Bader's charges are left out where their basins were doubtful, and on a slab with covalent bonds between like atoms, where their signs can mislead. Hirshfeld's are on another scale, and are usually several times smaller. ", "in_order": [{"state": "the surface before the step", "is": "a minimum", "lengths_Å": {"Si50–Si53": 2.34}, "bonded_neighbours_Å": {"Si50": "Si53 2.34, Si42 2.38, Si41 2.38", "Si53": "Si44 2.33, Si45 2.33, Si50 2.34"}, "hirshfeld_charges_e": {"Si50": -0.08, "Si53": 0.1}, "gap_eV": {"r²SCAN+rVV10": 0.44, "HSE06-D3(BJ)": 0.8}, "band_edges_from_the_vacuum_eV": {"r²SCAN+rVV10": {"highest_filled": -5.35, "lowest_empty": -4.9}, "HSE06-D3(BJ)": {"highest_filled": -5.5, "lowest_empty": -4.7}}, "dipole_e_Å": -0.22}, {"state": "the arriving gas", "is": "a molecule of SiH₂I₂", "lengths_Å": {"Si73–I77": 2.43}, "stiff_vibrations_per_cm": [2241, 2260], "bonded_neighbours_Å": {"Si73": "H74 1.48, H75 1.48, I77 2.43, I76 2.43", "I77": "Si73 2.43"}, "hirshfeld_charges_e": {"Si73": 0.25, "I77": -0.06}, "homo_lumo_gap_eV": {"r²SCAN+rVV10": 4.9, "HSE06-D3(BJ)": 5.48}}, {"state": "the adsorbed complex", "is": "a minimum off the path, the lowest that was found with the gas whole, which may lie at another site", "energy_eV": -0.83, "lengths_Å": {"Si73–I77": 2.51, "I77–Si49": 2.81, "Si73–Si56": 3.64}, "stiff_vibrations_per_cm": [2234, 2287], "bonded_neighbours_Å": {"Si49": "Si48 2.35, Si41 2.35, Si52 2.41, I77 2.81", "Si56": "Si51 2.33, Si47 2.38, Si48 2.38", "Si73": "H75 1.47, H74 1.47, I76 2.43, I77 2.51", "I77": "Si73 2.51, Si49 2.81"}, "hirshfeld_charges_e": {"Si49": 0.05, "Si56": -0.09, "Si73": 0.25, "I77": 0.13}, "gap_eV": {"r²SCAN+rVV10": 0.55, "HSE06-D3(BJ)": 0.91}, "dipole_e_Å": 0.14, "other_bonds_since_the_reactants": "Si49–I77 formed"}, {"state": "the path's start", "is": "no minimum, but the point from which DFT's free relaxation began, as the potential's search placed it", "energy_eV": -0.36, "lengths_Å": {"Si73–Si50": 4.03, "I77–Si53": 3.98, "Si73–I77": 2.45, "Si50–Si53": 2.36}}, {"state": "the path's end", "is": "a minimum", "energy_eV": -3.03, "lengths_Å": {"Si73–Si50": 2.33, "I77–Si53": 2.49, "Si73–I77": 4.29, "Si50–Si53": 2.41}, "stiff_vibrations_per_cm": [2199, 2233], "bonded_neighbours_Å": {"Si50": "Si73 2.33, Si42 2.35, Si41 2.37, Si53 2.41", "Si53": "Si45 2.36, Si44 2.36, Si50 2.41, I77 2.49", "Si73": "H75 1.48, H74 1.48, Si50 2.33, I76 2.56", "I77": "Si53 2.49"}, "hirshfeld_charges_e": {"Si50": 0.0, "Si53": 0.05, "Si73": 0.22, "I77": -0.07}, "gap_eV": {"r²SCAN+rVV10": 0.7, "HSE06-D3(BJ)": 1.07}, "dipole_e_Å": 0.04, "other_bonds_since_the_reactants": "Si55–I76 formed"}]}, "structures": {"about": "Positions in Å of the reacting groups and the atoms that hold them, with the vacuum along +z. The slab is periodic in its plane, so two bonded atoms may be printed a cell apart. The minima and saddles are r²SCAN+rVV10's.", "the path's start": "Si41 4.22 6.80 13.77; Si42 6.79 9.36 13.77; Si44 6.65 4.08 13.78; Si45 9.51 6.94 13.78; Si50 5.87 7.73 15.24; Si53 7.46 6.13 14.57; Si55 8.85 10.17 14.49; Si73 5.80 6.24 18.98; H74 5.72 7.70 19.15; H75 4.95 5.74 17.89; I76 5.11 5.18 21.06; I77 8.13 5.67 18.46", "the path's end": "Si41 4.16 6.76 13.74; Si42 6.90 9.41 13.56; Si44 6.66 4.12 13.76; Si45 9.52 6.95 13.73; Si50 6.04 7.65 14.85; Si53 7.72 5.92 14.86; Si55 8.80 10.18 14.71; Si73 5.68 8.76 16.87; H74 4.44 9.57 16.87; H75 5.83 8.04 18.16; I76 7.46 10.59 17.10; I77 8.28 5.35 17.22"}, "run_times": ["search for the step's paths with the learned potential PET-MAD and D3(BJ) (77 atoms): 4,158 s on 16 vCPUs (AMD EPYC).", "first guesses at the step's saddles with the learned potential PET-MAD and D3(BJ) (77 atoms): 231 s on 16 vCPUs (AMD EPYC).", "searches for saddles and their ends with a learned potential, and not DFT, 3 runs (77 atoms): 17 to 279 s each on one shared H100.", "turning groups about their bonds, with no energies: 2 s on 4 vCPUs (AMD EPYC).", "relaxations with a learned potential, and not DFT, 2 runs (77 atoms): 29 to 38 s each on one shared H100.", "checks of the proposed structures with the learned potential PET-MAD and D3(BJ), 2 runs (77 atoms): 28 to 131 s each on 8 vCPUs (AMD EPYC).", "r²SCAN+rVV10 relaxation in VASP, with the learned potential PET-MAD choosing the steps, 9 runs (72 to 77 atoms): 281 to 902 s each on 32 vCPUs (AMD EPYC, Intel Xeon).", "r²SCAN+rVV10 single point in VASP, after a rough start in RPBE, 11 runs (72 to 77 atoms): 545 to 1,438 s each on 32 vCPUs (AMD EPYC, Intel Xeon).", "r²SCAN+rVV10 relaxation of a molecule in VASP, with the learned potential PET-MAD choosing the steps (5 atoms): 111 s on 8 vCPUs (AMD EPYC).", "r²SCAN+rVV10 single point of a molecule in VASP, after a rough start in RPBE (5 atoms): 136 s on 8 vCPUs (Intel Xeon).", "r²SCAN+rVV10 search for saddles and their ends in VASP, with the learned potential PET-MAD choosing the steps (77 atoms): 2,561 s on 32 vCPUs (AMD EPYC).", "search for the lowest product with the learned potential PET-MAD and D3(BJ) (77 atoms): 287 s on 16 vCPUs (AMD EPYC).", "rev-vdW-DF2 single point of a molecule in VASP, after a rough start in RPBE (5 atoms): 62 s on 8 vCPUs (AMD EPYC).", "RPBE single point of a molecule in VASP, after a rough start in RPBE (5 atoms): 41 s on 8 vCPUs (AMD EPYC).", "HSE06-D3(BJ) single point of a molecule in VASP, after a rough start in RPBE (5 atoms): 32 s on 8 vCPUs (Intel Xeon).", "rev-vdW-DF2 single point in VASP, after a rough start in RPBE, 3 runs (72 to 77 atoms): 587 to 1,356 s each on 16 vCPUs (Intel Xeon).", "RPBE single point in VASP, after a rough start in RPBE, 3 runs (72 to 77 atoms): 142 to 756 s each on 16 vCPUs (AMD EPYC, Intel Xeon).", "HSE06-D3(BJ) single point in VASP, after a rough start in RPBE, 3 runs (72 to 77 atoms): 908 to 1,452 s each on 32 vCPUs (AMD EPYC, Intel Xeon).", "r²SCAN+rVV10 force constants by finite differences in VASP, 3 runs (72 to 77 atoms): 1,862 to 6,078 s each on 32 vCPUs (AMD EPYC, Intel Xeon).", "r²SCAN+rVV10 force constants by finite differences in VASP (5 atoms): 1,104 s on 8 vCPUs (AMD EPYC)."]}